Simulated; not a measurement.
{"formula": "Ba2PdF6", "space_group": "Cmce", "property": "core-level binding energy in X-ray photoemission", "of": {"line": "Ba 3d5/2"}, "method": {"name": "HSE06 without the valence electrons' spin–orbit coupling, with a core electron taken out of one atom in a supercell of 36 atoms, and the valence electrons relaxed (ΔSCF)", "program": "dft", "known_error": "In our tests without moments, this calculation in HSE06 put 15 measured lines of elements past Ti too low by 0.4 to 2.8 eV, and in our runs it put the 3d lines of Ba and Cs about 5 eV below estimates that add r²SCAN's shift to the metal's measured line, so only differences between one element's crystals should be set against measurements."}, "notes": ["The hole leaves the supercell charged. The DFT code adds 0.96 eV for its periodic images, with the electrons' permittivity of 2.4 to 2.5 that it gives in r²SCAN.", "Counted from the valence band's top, an energy tells as much of that top as of the atom's charge, and a spectrum that is counted from the Fermi level would lie higher.", "The energies are the calculation's own, with no measured line to set their scale. In the supercell, the DFT code's search for a lower state of the electrons was off. Satellites, vibrations and surfaces are left out.", "The remaining notes are on the crystal's structure and ground state.", "In our tests on compounds of Rh, Ir, Pd, Pt or Au with oxygen or a halogen, the gap in r²SCAN was typically 30 to 50% narrower than HSE06's, which may itself be too wide."], "values": {"binding_energy_from_the_valence_band_top_eV": 773.8, "counted_from": "the valence band's top"}, "structure": {"cell": {"a": 17.09, "b": 6.199, "c": 6.193}, "sites": [["Ba", "8d", 0.3396, 0, 0], ["Pd", "4a", 0, 0, 0], ["F", "8e", 0.25, 0.244, 0.25], ["F", "16g", 0.0825, 0.1581, 0.8416]], "relaxed_in": "r²SCAN", "starting_structure": "a measured one from the Crystallography Open Database"}, "ground_state": {"method": "r²SCAN", "program": "dft", "energy_above_hull_meV_per_atom": 0, "magnetic_order": "none"}, "notes_on_the_results": {"notes": ["The same calculation in plain r²SCAN gives 777.79 eV. Part of that difference is the core's own, and alike in all of the element's crystals."]}, "run_times": {"this_property": ["HSE06 single point (18 atoms, 18 k-points): 14 s on 16 vCPUs (AMD EPYC).", "r²SCAN DFPT permittivity and Born charges with their ground state (18 atoms, 75 k-points, further k-points of its own for the field's response): 9 s on 16 vCPUs (AMD EPYC).", "pydefect, image-charge correction: 2 s on 4 vCPUs (AMD EPYC).", "HSE06 ΔSCF core-level binding energy from a ground state and a spin-polarised core-hole run (36 atoms, 9 k-points): 16 min on 16 vCPUs (AMD EPYC).", "r²SCAN single point (18 atoms, 18 k-points): 10 s on 4 vCPUs (AMD EPYC).", "r²SCAN ΔSCF core-level binding energy from a ground state and a spin-polarised core-hole run (36 atoms, 9 k-points): 61 s on 16 vCPUs (AMD EPYC).", "Together these used 4.7 vCPU-hours."]}}